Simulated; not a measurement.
{"film": "amorphous In–Zn oxide (In:Zn = 2:1)", "defect": "one H in an oxygen vacancy", "method": "Plane-wave PAW DFT in VASP 6.6.1, with the potentials In_d, Ga_d_GW, Zn, O and H, at 450 eV, in a periodic amorphous cell of about 72 metal atoms, made self-consistent at the one k-point (¼, ¼, ¼). Each run begins with a rough one in PBEsol, which in a charged cell gives a BRMIX warning, as it starts from neutral atoms. Every run is a single point at a structure that r²SCAN relaxed in our DFT code, in a cell that a learned potential had quenched. A defect's structure is a minimum from a search about one site. It needn't be the lowest there, nor its charge the stable one. The cell has one defect for about 100 O, and a uniform background cancels any charge. Its O are matched to the perfect film's by the least movement, which also names any vacant site, and a distance from the defect is from the nearest of that site and its H. r²SCAN and LAK are meta-GGAs, and HSE06 is a screened hybrid. A quadrupole coupling, as NMR sees it, is C_Q = eQV_zz/h, where V_zz is the largest principal value in size of the electric field gradient at the nucleus, with the atoms at rest and no spin. η is that tensor's asymmetry, from 0 to 1, and near 1 the sign of C_Q means little. Q is 2.85783 for ²H, −25.58 for ¹⁷O, 772 for ¹¹⁵In, 107 for ⁷¹Ga and 122 for ⁶⁷Zn, in mb (Pyykkö, Mol. Phys. 116, 1328, 2018), the last good to 8%. The cores are frozen, so their polarisation is left out. The atoms described are any H, any hydroxyl's O, the nearest metal to any H on metal and, where electrons are trapped, the nearby metal or pair of metals whose spheres gain most s electrons in r²SCAN. Beside an H, those must also match the metals that hold the electrons in our DFT code. If that leaves no O or no metal, the most changed one is added, which is that within 4 Å whose 1s level the defect moves most, up or down. In, Ga and Zn count as bonded to O within 2.65, 2.35 and 2.5 Å, and to H within 2.45, 2.2 and 2.25, and H to O within 1.3.", "film's_making": "The film is modelled by 8 cubic, periodic and stoichiometric cells of 168 atoms, with no surface and no hydrogen of their own. A learned potential cooled each from a melt, at 30 K/ps from 1,900 to 700 K, at no pressure. Most compositions were cooled more slowly, but those like this one then tend to crystallise. r²SCAN relaxed the cells to zero pressure, though a cube keeps a shear stress of about 1 GPa, and aged them: it put a vacancy (neutral, and +2) or a proton at each O, or a hydride beside each metal atom, relaxed, undid that and relaxed again, and kept any form that was over 0.04 eV lower with no O–O or metal–metal bond. A wider search can still find lower ones. A sputtered or ALD film isn't made so, and its structure may differ.", "known_errors": "Against PySCF's r²SCAN with all electrons in 11 small molecules, the gradients at In, Ga and Zn were on average 10 to 12% too small with the usual potentials, and 2 to 4% with semicore ones, which free the next s and p shells. With either they were about 4% too small at O, and 3% too large at H. In four cells of amorphous InGaZnO₄, semicore potentials raised In's by 10%, Ga's by 9% and Zn's by 4%. No value here is corrected for that. In five defects' cells with the usual potentials, a cutoff of 600 eV or four k-points moved an element's in r²SCAN by under 1% on average. No larger cell was tried, and no second code has repeated a film.", "lab_check": "Against seven measured couplings of Zn, Ga and O in crystalline oxides and hydroxides, r²SCAN's median miss was 20%, which misses our bar of 15%, LAK's 20% and HSE06's 18%. r²SCAN's were 20 to 26% too small at three Ga, 43% at the one Zn, and up to 17% too large at three O. With semicore potentials, which we tried afterwards, its median miss was 18%. We found none at In or H, or in a film.", "series": "Quadrupole couplings: single H atoms in oxygen vacancies in amorphous In–Zn oxide (In:Zn = 2:1)", "cell": {"name": "cell 5, site 156", "atoms_with_no_defect": "In48 Zn24 O96", "side_Å": 12.98, "film's_density_g/cm³": 6.48}, "charge": "−1", "hydrogen_is": "H on metal", "metals_about_the_vacant_site_in_the_perfect_film": "In4", "atoms_within_4_Å_of_the_defect_or_described_below,_by_their_numbers_in_this_cell,_xyz_in_Å": "the vacant site: 0.09 -0.25 -0.37; H 167: 0.00 0.00 0.00; In 31: -1.29 1.07 -1.00; In 16: 1.88 0.19 0.80; O 103: -0.76 -0.55 -2.30; In 41: 0.57 -2.08 -1.62; O 148: 0.25 0.44 2.33; In 2: -0.42 -1.54 1.87; O 147: 2.32 -1.26 -0.67; O 98: -0.38 -2.72 0.18; O 161: 1.40 2.29 0.41; O 157: -1.72 2.46 0.54; Zn 71: -0.11 2.60 1.66; O 133: -3.24 0.42 -0.15; O 162: -2.49 -0.98 1.99; O 110: -0.22 2.74 -2.04; In 21: -2.94 1.16 1.95; Zn 49: -3.50 -1.46 0.27; O 149: 1.33 -2.74 2.39; O 117: -2.66 1.35 -2.67; O 165: -3.00 -2.51 -1.27; O 115: 3.05 -0.65 2.42; Zn 65: 1.07 3.72 -0.96; In 30: 1.28 -2.69 -4.30", "about_this_form": ["In r²SCAN this form's highest filled level lies over the conduction edge or within 0.3 eV of it, so in a larger cell the band may take its electrons.", "Its H is bonded as at charge +1, and metals nearby trap the two further electrons. Except in Ga-rich films with no In, such forms nearly always lie over their site's form at +1 in HSE06, even with the Fermi level at the conduction edge."], "nuclei": [{"nucleus": "²H of atom 167", "is": "an H on metal", "neighbours_(and_how_many_O_each_metal_has)": "In at 1.95 Å (5 O), In at 2.05 Å (5 O); nearest O at 2.38 and 2.48 Å", "C_Q_MHz": {"r²SCAN": 0.04, "LAK": 0.042, "HSE06": 0.042}, "η": {"r²SCAN": 0.23, "LAK": 0.23, "HSE06": 0.26}}, {"nucleus": "¹⁷O of atom 117", "is": "the most changed O within 4 Å", "neighbours_(and_how_many_O_each_metal_has)": "In at 2.07 Å (6 O), In at 2.17 Å (6 O), In at 2.18 Å (5 O), In at 2.30 Å (5 O)", "from_the_defect_Å": 3.93, "in_the_perfect_film": "In at 2.11 Å (5 O), In at 2.12 Å (6 O), In at 2.14 Å (6 O), In at 2.40 Å (6 O)", "moved_from_there_Å": 0.6, "in_the_perfect_film_in_r²SCAN": {"C_Q_MHz": 2.92, "η": 0.42}, "C_Q_MHz": {"r²SCAN": -2.23, "LAK": -2.06, "HSE06": -2.37}, "η": {"r²SCAN": 0.54, "LAK": 0.6, "HSE06": 0.53}}, {"nucleus": "¹¹⁵In of atom 31", "is": "the nearest metal to an H on metal", "neighbours": "O at 2.13, 2.14, 2.18, 2.23 and 2.24 Å; H at 1.95 Å; nearest metal Zn at 3.29 Å", "from_the_defect_Å": 1.95, "in_the_perfect_film": "O at 2.07, 2.07, 2.11, 2.20 and 2.22 Å; nearest metal Zn at 3.23 Å", "moved_from_there_Å": 0.16, "in_the_perfect_film_in_r²SCAN": {"C_Q_MHz": 106, "η": 0.97}, "C_Q_MHz": {"r²SCAN": -175, "LAK": -174, "HSE06": -189}, "η": {"r²SCAN": 0.72, "LAK": 0.72, "HSE06": 0.67}}, {"nucleus": "¹¹⁵In of atom 30", "is": "a metal with a share of the trapped electrons", "neighbours": "O at 2.12, 2.19, 2.23 and 2.30 Å; nearest metal In at 2.84 Å", "from_the_defect_Å": 4.78, "in_the_perfect_film": "O at 2.12, 2.13, 2.14, 2.14 and 2.15 Å; nearest metal Zn at 3.00 Å", "moved_from_there_Å": 0.23, "s_electrons_gained_in_r²SCAN": 0.13, "in_the_perfect_film_in_r²SCAN": {"C_Q_MHz": 143, "η": 0.5}, "C_Q_MHz": {"r²SCAN": -208, "LAK": -227, "HSE06": -225}, "η": {"r²SCAN": 0.08, "LAK": 0.08, "HSE06": 0.08}}, {"nucleus": "¹¹⁵In of atom 41", "is": "a metal with a share of the trapped electrons", "neighbours": "O at 2.13, 2.13, 2.15 and 2.53 Å; nearest metal In at 2.84 Å", "from_the_defect_Å": 2.26, "in_the_perfect_film": "O at 2.13, 2.15, 2.19, 2.20, 2.35 and 2.38 Å; nearest metal In at 2.98 Å", "moved_from_there_Å": 0.37, "s_electrons_gained_in_r²SCAN": 0.11, "in_the_perfect_film_in_r²SCAN": {"C_Q_MHz": 123, "η": 0.72}, "C_Q_MHz": {"r²SCAN": -181, "LAK": -190, "HSE06": -193}, "η": {"r²SCAN": 0.94, "LAK": 0.86, "HSE06": 0.92}}], "other_atoms_within_4_Å": {"columns": "the atom (and its neighbours), its distance from the defect in Å, C_Q in MHz in the perfect film in r²SCAN, the same here in r²SCAN, LAK and HSE06, and η here in r²SCAN", "rows": ["In 16 (5 O and 1 H, was 6 O) 2.05 -130 -102 -102 -110 0.74", "O 103 (In3) 2.13 4.51 4.60 4.16 4.85 0.49", "O 148 (In3Zn) 2.38 4.48 4.87 4.56 5.13 0.45", "In 2 (5 O, was 6 O) 2.46 -185 -115 -115 -122 0.69", "O 147 (In3, was In4) 2.46 4.25 4.39 3.99 4.72 0.17", "O 98 (In2Zn2) 2.58 2.15 3.13 2.97 3.31 0.59", "O 161 (In2Zn2) 2.72 3.89 3.90 3.65 4.09 0.28", "O 157 (In3Zn) 3.05 1.73 1.70 1.57 1.77 0.93", "Zn 71 (5 O) 3.08 24.1 22.8 23.3 23.0 0.24", "O 133 (In3Zn) 3.27 -2.14 1.63 1.57 -1.76 0.96", "O 162 (In3Zn) 3.33 1.26 1.08 1.08 1.14 0.62", "O 110 (In2Zn2) 3.42 -2.02 -2.14 -2.12 -2.19 0.61", "In 21 (6 O) 3.71 90 106 107 111 0.90", "Zn 49 (4 O) 3.80 17.8 19.2 19.5 19.8 0.18", "O 149 (In3Zn) 3.87 -3.01 -3.14 -2.99 -3.34 0.94", "O 165 (InZn2, was In2Zn2) 3.93 -2.39 3.47 3.24 3.64 0.92", "O 115 (In3) 3.95 3.65 4.07 3.71 4.36 0.67", "Zn 65 (4 O) 3.99 12.8 14.7 15.1 14.9 0.74"]}, "run_times": ["r²SCAN ground state, with core levels and field gradients, in VASP, 2 runs (168 atoms): 642 to 785 s each on 16 vCPUs (AMD EPYC).", "LAK ground state, with core levels and field gradients, in VASP (168 atoms): 562 s on 16 vCPUs (Intel Xeon).", "HSE06 ground state, with core levels and field gradients, in VASP (168 atoms): 3,656 s on 16 vCPUs (AMD EPYC)."]}